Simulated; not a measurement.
{"formula": "MgInAlO4", "space_group": "P4_122", "property": "band gap", "method": {"name": "HSE06, without phonons or spin–orbit coupling, but for the values that name the coupling", "program": "dft"}, "values": {"band_gap_eV": 4.16, "gap_type": "direct", "valence_top_at": "Γ", "conduction_bottom_at": "Γ", "least_direct_gap_eV": 4.16, "band_gap_with_spin_orbit_eV": 4.16}, "structure": {"cell": {"a": 6.01, "c": 8.382}, "sites": [["Mg", "4a", 0, 0.2541, 0], ["In", "4c", 0.2503, 0.2503, 0.375], ["Al", "4b", 0.5, 0.2535, 0], ["O", "8d", 0.039, 0.2668, 0.7528], ["O", "8d", 0.2671, 0.4764, 0.9782]], "relaxed_in": "r²SCAN", "starting_structure": "a calculated one from the Open Quantum Materials Database"}, "ground_state": {"method": "r²SCAN", "program": "dft", "energy_above_hull_meV_per_atom": 26, "band_gap_eV": 3.13, "magnetic_order": "none"}, "notes_on_the_results": {"notes": ["Spin–orbit coupling doesn't change the gap in r²SCAN on this structure, and so is taken not to change HSE06's."], "on_the_method": {"known_error": "In our tests on crystals other than halides to which it gave 4 to 6 eV, HSE06 missed 14 measured band gaps by 0.4 eV on average, nearly always too narrow, and 28 edges of absorption by as much, either way."}}, "run_times": {"this_property": ["HSE06 single point with band energies (28 atoms, 3×3×3 k-mesh, bands at 6 k-points): 51 s on 16 vCPUs (AMD EPYC).", "r²SCAN+SOC single point with band energies (28 atoms, 36 k-points, with a search for the band edges over many further k-points): 70 s on 16 vCPUs (AMD EPYC).", "Together these used 32 vCPU-minutes.", "Of these, the runs added for a study of the band edges with spin–orbit coupling (methods run: r²SCAN+SOC) used 19 vCPU-minutes.", "A calculation may also rest on runs that weren't added for it."]}}